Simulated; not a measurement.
{"formula": "Mg2Ga2Se3S2", "space_group": "P-3m1", "property": "infrared spectrum", "method": {"name": "r²SCAN+rVV10, from the harmonic vibrations at Γ and the Born charges, with the response to a field in r²SCAN", "program": "dft", "known_error": "In our tests of r²SCAN on 200 measured infrared and Raman lines of 41 crystals, half of the frequencies were within 1.6% and nine in ten within 7%, soft ones worst, but no intensity was compared with a measurement."}, "notes": ["By symmetry, the optical modes are 4A1g + 4Eg, seen in Raman spectra alone; and 4A2u + 4Eu, seen in infrared spectra alone.", "Only a few kinds of bond are examined in naming a mode's motion, so it may also stretch others.", "The lines are at their harmonic, transverse frequencies. Stability away from Γ wasn't calculated. Intensities are areas, averaged over directions and for a mole of the formula as it's written. A relative one has the largest as 100, and is null where symmetry forbids the line. Brackets give the direction of the field that is absorbed. Only the main shares of the kinetic energy are given.", "The remaining notes are on the crystal's structure and ground state.", "The gap in r²SCAN+rVV10 is typically 20 to 30% too narrow, by our tests."], "values": {"infrared_active_lines": 8, "strongest_line_cm-1": 260, "its_intensity_km_per_mol": 1294, "total_intensity_km_per_mol": 2875, "highest_polar_longitudinal_frequency_cm-1": 454, "lines": [{"frequency_cm-1": 35, "symmetry": "Eg", "relative_intensity": null, "raman_active": true, "kinetic_energy": "Se 50%, Ga 47%"}, {"frequency_cm-1": 51, "symmetry": "Eu (⊥ c)", "relative_intensity": 0, "raman_active": false, "kinetic_energy": "Se 53%, Ga 19%, Mg 16%"}, {"frequency_cm-1": 74, "symmetry": "A1g", "relative_intensity": null, "raman_active": true, "kinetic_energy": "Se 51%, Ga 35%"}, {"frequency_cm-1": 101, "symmetry": "Eg", "relative_intensity": null, "raman_active": true, "kinetic_energy": "S 62%, Mg 35%"}, {"frequency_cm-1": 124, "symmetry": "Eu (⊥ c)", "relative_intensity": 5, "raman_active": false, "kinetic_energy": "Se 49%, S 38%"}, {"frequency_cm-1": 134, "symmetry": "A2u (∥ c)", "relative_intensity": 0, "raman_active": false, "kinetic_energy": "Se 87%"}, {"frequency_cm-1": 202, "symmetry": "Eu (⊥ c)", "relative_intensity": 50, "raman_active": false, "kinetic_energy": "Ga 52%, Se 48%", "motion": "stretches Ga–Se"}, {"frequency_cm-1": 202, "symmetry": "Eg", "relative_intensity": null, "raman_active": true, "kinetic_energy": "Ga 51%, Se 48%", "motion": "stretches Ga–Se"}, {"frequency_cm-1": 220, "symmetry": "A2u (∥ c)", "relative_intensity": 9, "raman_active": false, "kinetic_energy": "Se 52%, Ga 28%"}, {"frequency_cm-1": 221, "symmetry": "A1g", "relative_intensity": null, "raman_active": true, "kinetic_energy": "Se 48%, Ga 25%, S 18%"}, {"frequency_cm-1": 260, "symmetry": "Eu (⊥ c)", "relative_intensity": 100, "raman_active": false, "kinetic_energy": "Mg 62%, S 36%", "motion": "stretches Mg–S"}, {"frequency_cm-1": 263, "symmetry": "Eg", "relative_intensity": null, "raman_active": true, "kinetic_energy": "Mg 64%, S 35%", "motion": "stretches Mg–S"}, {"frequency_cm-1": 299, "symmetry": "A2u (∥ c)", "relative_intensity": 22, "raman_active": false, "kinetic_energy": "Mg 71%"}, {"frequency_cm-1": 322, "symmetry": "A1g", "relative_intensity": null, "raman_active": true, "kinetic_energy": "Mg 83%, Ga 16%"}, {"frequency_cm-1": 426, "symmetry": "A2u (∥ c)", "relative_intensity": 35, "raman_active": false, "kinetic_energy": "S 72%, Ga 27%", "motion": "stretches Ga–S"}, {"frequency_cm-1": 454, "symmetry": "A1g", "relative_intensity": null, "raman_active": true, "kinetic_energy": "S 69%, Ga 24%", "motion": "stretches Ga–S"}]}, "structure": {"cell": {"a": 3.82, "c": 15.666}, "sites": [["Mg", "2d", "1/3", "2/3", 0.1025], ["Ga", "2d", "1/3", "2/3", 0.6757], ["Se", "1a", 0, 0, 0], ["Se", "2d", "1/3", "2/3", 0.3948], ["S", "2d", "1/3", "2/3", 0.8153]], "relaxed_in": "r²SCAN+rVV10", "starting_structure": "a calculated one, made by putting other elements into a structure from the Materials Project or the Crystallography Open Database and relaxing it with the learned potential PET-OMat"}, "ground_state": {"method": "r²SCAN+rVV10", "program": "dft", "energy_above_hull_meV_per_atom": 4, "magnetic_order": "none"}, "notes_on_the_results": {"notes": ["The Born charges, as means over directions and each element's atoms, are 2.27 for Mg, 2.52 for Ga, −2.01 for Se and −1.78 for S. A line's dipole needn't follow from the mean Born charges, since their principal values run from −2.48 to −0.81 for Se and from −2.24 to −1.54 for S."]}, "run_times": {"this_property": ["r²SCAN+rVV10 finite-difference Γ-point phonons with their ground state (9 atoms, 144 k-points): 38 s on 16 vCPUs (AMD EPYC).", "r²SCAN DFPT permittivity and Born charges with their ground state (9 atoms, 144 k-points, 432-point k-mesh for the density and further k-points of its own for the field's response): 44 s on 16 vCPUs (AMD EPYC).", "Together these used 22 vCPU-minutes."]}}